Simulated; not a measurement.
{"formula": "La2Pd2O5", "space_group": "P4_2/m", "property": "point defect", "of": {"defect": "Pd on La's site"}, "method": {"name": "r²SCAN supercell at one k-point, searched from several starting structures in PBEsol, relaxed in VASP, given its energies by single points in our DFT code, corrected for its size, and set against HSE06's band edges", "program": "VASP 6.6.1 for the supercells' structures, with our DFT code for their energies, our DFT code for the band edges and the permittivity, and pydefect 0.10.1 for the correction", "known_error": "This sort of defect wasn't checked systematically, but donors' levels deeper than 0.1 eV were 0.4 eV from measured ones on average, and anion vacancies' 0.6 eV, and localised holes were up to 0.8 eV too deep; formation energies were 0.5 eV off for Schottky and Frenkel pairs, nearly all in halides, and a like calculation of neutral oxygen vacancies was 0.8 eV off. All those tests but the oxygen vacancies' had VASP's energies for the supercells, and not our DFT code's. The cells weren't relaxed again in our DFT code, which would usually change the energies only slightly."}, "notes": ["Charges from +1 to −3 were calculated, in a supercell of 72 atoms whose images lie 11.0 Å apart. There, at one mean-value k-point, away from Γ, VASP relaxed 16 defect structures with PBEsol, and then, with r²SCAN, the best at each charge that the defect held. A relaxation stops, often at its first step in the second functional, once it is predicted to gain under 4 meV more in the first or 8 meV in the second, and that gain is counted. One that runs out of steps may have up to 50 meV left. The size correction (after Kumagai and Oba) uses a static permittivity of 17.4 to 18.0 by axis.", "Where Pd has a partly filled d or f shell, its levels are less sure, since r²SCAN misplaces such a shell.", "Each charge's spin was chosen at a k-point that splits degenerate levels, and in PBEsol unless another came close there, so a higher one may be the true one. Only the nearest neighbours are listed, so longer bonds may be left out. In such a compound of Pd, HSE06's gap may be too wide as well as too narrow, and the levels' depths err with it. The edges' error also passes into the formation energies of charged states, and of those with a shallow or localised carrier.", "The remaining notes are on the crystal's structure and ground state.", "In our tests on compounds of Rh, Ir, Pd, Pt or Au with oxygen or a halogen, the gap in r²SCAN was typically 30 to 50% narrower than HSE06's, which may itself be too wide."], "caution": "Some of these results are doubtful; see the notes after them.", "values": {"host_band_gap_eV": 2.87, "stable_charges": [0, -1], "further_charges_may_be_stable": true, "transition_levels": [{"charges": "0/-1", "above_valence_band_eV": 0.75, "below_conduction_band_eV": 2.12, "kind": "hole localised at the defect"}], "formation_energy_with_fermi_level_at_valence_band_top_eV": {"0": 1.28, "-1": 2.03, "-2": 5.62, "-3": 8.51}, "formation_energy_with_fermi_level_in_mid_gap_eV": 0.59, "growth_for_these_energies": {"favours_the_defect": "most", "chemical_potentials_from_elements_at_0_K_eV": {"Pd": -0.07, "La": -7.98}, "in_equilibrium_with": ["O₂ gas at 1000 K and 1 bar", "solid PdO from the Materials Project"]}, "opposite_growth": {"chemical_potentials_from_elements_at_0_K_eV": {"Pd": 0.0, "La": -6.81}, "in_equilibrium_with": ["elemental Pd", "solid La₂O₃ from the Materials Project"], "adds_to_formation_energy_eV": 1.1}, "unpaired_electrons": {"0": 1, "-1": 0}}, "structure": {"cell": {"a": 6.711, "c": 5.625}, "sites": [["La", "4j", 0.1078, 0.2632, 0], ["Pd", "4j", 0.4052, 0.6898, 0], ["O", "2e", 0, 0, 0.25], ["O", "8k", 0.2018, 0.5944, 0.2423]], "relaxed_in": "r²SCAN", "starting_structure": "a measured one from the Crystallography Open Database"}, "ground_state": {"method": "r²SCAN", "program": "our DFT code", "energy_above_hull_meV_per_atom": 0, "magnetic_order": "none"}, "notes_on_the_results": {"notes": ["Aligned by the mean electrostatic potential, HSE06's valence-band top lies 0.78 eV below r²SCAN's, and its conduction-band bottom 0.64 eV above r²SCAN's, whose gap is 1.45 eV with the supercell's settings. Unless it is said below, a deep level stays put while those edges move, so its depth changes by that edge's shift.", "The formation energies and levels are from single points in our DFT code with r²SCAN, at the same k-point, on the structures that VASP relaxed: the perfect cell's and the defect's at charges of +1, 0, −1, −2 and −3, and also as the trapped hole distorts it. The elements' energies are our DFT code's too, as the chemical potentials are. The structures, the spins, the orbitals that decide which states count and the relaxation that follows a capture are VASP's. So are r²SCAN's own gap and band edges above, and the energy by which the perfect crystal traps a carrier, which therefore compares only roughly with the energies here.", "At the level (0/−1) the hole is localised on a pair of Pd that were 3.19 Å apart. Its energy is taken from the orbital that it empties, in the distorted cell with that orbital filled, since r²SCAN would spread it out, and moves with the valence-band top from r²SCAN to HSE06. In our tests holes that spread this far over their neighbours came out 0.2 to 0.3 eV too deep in a cell of the usual size. It isn't known whether the defect can turn positive, since no starting structure put a second hole into the first one's distortion.", "At a charge of −1, it has 4 O at 2.02 to 2.06 Å, where La had 8 O at 2.37 to 2.68 Å (of which 4 O are now 3.58 to 3.66 Å away), and lies 1.1 Å off the site. At a charge of 0 the defect has the localised hole. It is shared by two Pd, which close from 3.19 to 3.06 Å and hold 36% and 23% of its orbital.", "At a charge of −3 it or the atoms near it can rearrange, but the best such structure that was found misses being stable by 0.73 eV where it comes nearest: it has 4 O at 2.18 to 2.29 Å, where La had 8 O at 2.37 to 2.68 Å (of which 4 O are now 3.37 to 3.40 Å away), and lies 1.0 Å off the site.", "The following capture's numbers are only for information, and aren't settled, since the carrier is loosely trapped, and in GaN such a one's emission came out 0.8 eV too low. At a charge of 0 the defect can capture an electron from the conduction-band bottom, which frees 2.13 eV. The atoms then move, by 2.1 amu^½ Å in mass-weighted distance, and give 0.33 eV to phonons, so the emission peaks at 1.79 eV. Of that relaxation, 0.19 eV is the correction for the cell's size, mostly for the ions' polarisation beyond it. The motion and its forces are only those within the cell. By the forces that set off that motion, the phonons' mean energy is 31 meV, and so the Huang–Rhys factor is 11. That makes the band 0.24 eV wide at half its height in the cold, and 0.33 eV at 300 K. The two states' parabolas cross 2.4 eV up, which is the classical barrier to capture without light. Any error in HSE06's gap passes into these energies.", "By this method a hole also traps itself in the perfect crystal, by 0.23 eV, so no more than the rest of its depth binds it to the defect.", "O₂ is taken as no richer than at 1000 K and 1 bar, and all else is at 0 K. With the Fermi level less than 0.84 eV below the conduction-band bottom its energy is below zero, so it would form until it had pushed the Fermi level back."]}, "run_times": {"this_property": ["Our DFT code, r²SCAN single point, 8 runs: from 9 s (18 atoms, 36 k-points) to 2.2 min (72 atoms, 1 k-point, spin-polarised, charged cell) on 4 vCPUs, summing to 8.6 min.", "Our DFT code, HSE06 single point with band energies (18 atoms, 54 k-points, bands at 2 k-points): 1.9 min on 16 vCPUs (AMD EPYC).", "Our DFT code, r²SCAN single point with band energies, 2 runs (18 atoms, 90 k-points): 11 s (bands at 4 k-points) and 19 s (bands at 14 k-points) on 4 vCPUs.", "Our DFT code, r²SCAN DFPT Γ-point phonons, permittivity and Born charges with their ground state (18 atoms, 54 k-points, further k-points of its own for the field's response): 55 s on 16 vCPUs (AMD EPYC).", "pydefect, finite-size charge corrections, 24 runs: 2 to 4 s each on 4 vCPUs, summing to 54 s.", "Its runs, timed or not, include those on the perfect crystal, and any on an element, but not those behind its hull of competing phases."]}}